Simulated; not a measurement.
{"formula": "Ta2Nb5V", "space_group": "I4/mmm", "property": "magnetic moments under pressure", "method": {"name": "r²SCAN, from cells of slightly less and more volume with the shape and atoms relaxed, at 0 K", "program": "dft", "known_error": "In our tests of r²SCAN on three strongly magnetic metals, the net moment's fall with pressure was within 12% of the measured one in two of them, but three times too small in YFe₂, and in 29 crystals whose d ln m/d ln V was 1 or more, another meta-GGA found no magnetic order in half, and typically differed by a factor of two in the rest."}, "notes": ["The values leave out spin–orbit coupling.", "The remaining notes are on the crystal's structure and ground state.", "r²SCAN can give a metal moments that are too large, or that the real one lacks, and can choose the wrong order."], "structure": {"cell": {"a": 4.631, "c": 13.145}, "sites": [["Ta", "4e", 0, 0, 0.2503], ["Nb", "2a", 0, 0, 0], ["Nb", "8g", 0, 0.5, 0.1227], ["V", "2b", 0, 0, 0.5]], "relaxed_in": "r²SCAN", "starting_structure": "a calculated one from the Alexandria database"}, "values": {"log_moment_slope_with_log_volume": 4.17, "hydrostatic_bulk_modulus_GPa": 169}, "ground_state": {"method": "r²SCAN", "program": "dft", "energy_above_hull_meV_per_atom": 49, "magnetic_order": "antiferromagnetic"}, "notes_on_the_results": {"notes": ["With 2% less and more volume (steps of 0.02 in ln V), and the shape and atoms relaxed, in the same magnetic order, the pressure changes by +3.50 and −3.26 GPa, which is a bulk modulus of 169 GPa. Each 1% of volume changes a by 0.32% and c by 0.37%.", "The integral of the spin density's size, which is 0.33 μB per atom, changes by −8.59% when squeezed and by +8.09% when stretched, so d ln m/d ln V is 4.17."]}, "run_times": {"this_property": ["r²SCAN relaxation in a fixed cell, 7 runs (16 atoms, 392 k-points, spin-polarised): from 2.1 min (1 step) to 4.0 min (4 steps) on 16 vCPUs (Intel Xeon), summing to 20 min."]}}